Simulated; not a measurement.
{"formula": "FeSb", "space_group": "P6_3/mmc", "property": "altermagnetism and spin splitting", "method": {"name": "r²SCAN", "program": "dft", "known_error": "Its classing of a given order agreed with a second analysis for all 137 antiferromagnets in our tests, so it is as sure as the calculated order and structure."}, "notes": ["The values leave out spin–orbit coupling.", "The remaining notes are on the crystal's structure and ground state.", "r²SCAN puts the magnetic metals Cr, Fe and Co too low in energy beside many of their compounds, so one that has been made can seem unstable, most of all where that element is among its competing phases.", "r²SCAN can give a metal moments that are too large, or that the real one lacks, and can choose the wrong order."], "caution": "The crystal's structure or ground state is in some doubt; see the notes after the results.", "structure": {"cell": {"a": 4.087, "c": 5.107}, "sites": [["Fe", "2a", 0, 0, 0], ["Sb", "2c", "1/3", "2/3", 0.25]], "relaxed_in": "r²SCAN", "starting_structure": "a calculated one from the Materials Project"}, "values": {"is_altermagnet": false, "largest_spin_moment_within_a_sphere_μB": 2.51, "best_other_order_less_best_altermagnet_meV_per_magnetic_atom": -237}, "ground_state": {"method": "r²SCAN", "program": "dft", "energy_above_hull_meV_per_atom": 90, "magnetic_order": "antiferromagnetic"}, "notes_on_the_results": {"notes": ["In the calculated order, spins are parallel out to 2.55 Å, and opposed in 2/3 of the Fe–Fe pairs at 4.09 Å and in 2/3 at 4.82 Å. The real crystal's pattern can be another.", "It isn't an altermagnet, since a translation takes one spin's atoms to the other's, which makes the two spins' bands the same at every k-point. Of the orders that were searched, the best altermagnet lies 237 meV per Fe higher. That compares the best order of each sort on the structure and k-points of the search's rougher runs, and so leaves out what each gains by relaxing.", "The remaining notes are on the crystal's structure and ground state.", "In its magnetic order, a distortion strains the crystal by up to 1.1% and shifts atoms by up to 0.04 Å, which is averaged out in the structure that is given."]}}